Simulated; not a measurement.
{"material": "amorphous Mg₀.₆B₀.₄O₁.₂ on 4H-SiC", "family": "amorphous insulators on GaN and silicon carbide", "design": {"channel": "4H-SiC", "host": "Mg", "guest": "B", "share": 0.4, "nitrogen": 0}, "what": "one periodic stack of amorphous Mg₀.₆B₀.₄O₁.₂ and 4H-SiC(0001), with two interfaces", "formula": "Mg33B22C120H24O78Si120", "method": "Quenched from the melt with the learned potential PET-MAD, and partly relaxed in r²SCAN with the channel's inner planes held. The barriers use this stack's line-up, HSE06 edges for the channel, and dielectric-dependent PBE0 edges for the vibrating glass. The channel is two mirrored halves, whose backs are capped with hydrogen and face each other across a gap.", "check_against_measurements": {"summary": "Barriers for holes were compared with 18 photoemission values from three groups, mostly of simple oxides on GaN. A change of insulator within one group's values was 0.63 eV off, against 1.03 eV for predicting no change, but among the metal oxides alone it was hardly better than predicting no change. Barriers for electrons failed the same check (1.6 eV off, no better than no change), and oxynitrides, the interface's own dipole and the other properties are unchecked.", "properties": {"barrier for holes": {"bar": "missed, with an error in a change of 0.63 eV, where 0.5 was allowed and predicting no change gives 1.03", "least_change_taken_as_resolved": "0.65 eV"}}, "failed": {"barrier for electrons": "an error in a change of 1.63 eV, against a bar of 0.50 and 1.60 for predicting no change"}}, "known_limit": "Against 12 measured cases on GaN and SiC, ten of this method's conduction edges were within about 0.8 eV, as often high as low. MgO's was about 3 eV too low, and that of an oxide of Al and Ti 1.5 eV too high. So a change in the barrier for electrons between insulators was no better than predicting none.", "caveats": ["By our own rule, a cell is partly crystallised if its cations' strongest Bragg peak is over half a perfect crystal's. Glassy ones have 0.15 to 0.4 of it, and some lie between.", "The hybrid's gaps of these glasses can miss those of real films by about 2 eV either way. Silica's is 9.9 eV against a measured 8.9 (Afanas'ev and Stesmans, 2000), and MgO's barriers on GaN are 2.3 eV for holes and 0.1 for electrons, against a measured 1.2 and 2.8 (Supardan and colleagues, 2019)."], "why_null": "On GaN, this method put the conduction edge about 3 eV too low for MgO, and 1.5 eV too high for an oxide of Al and Ti, so it gives no barrier for electrons for insulators like those.", "quench_ps": 13.8, "partly_crystallised": false, "strongest_bragg_peak_of_the_cations": 0.156, "barriers_ev": {"electrons": null, "holes": 3.247}, "r2scan_gap_at_one_k_point_ev": 2.893, "largest_force_left_ev_angstrom": 0.084, "structure_from_learned_potential": {"lattice_angstrom": [[9.228, 5.328, 0.0], [-9.228, 5.328, 0.0], [0.0, 0.0, 45.096]], "sites_fractional": [["Si", 0.0047, 0.5125, 0.6073], ["Si", 0.1692, 0.8344, 0.606], ["Si", 0.9994, 0.9992, 0.6068], ["Si", 0.1572, 0.3303, 0.6075], ["Si", 0.3364, 0.6684, 0.6091], ["Si", 0.334, 0.1687, 0.6098], ["Si", 0.5013, 0.501, 0.6092], ["Si", 0.6738, 0.8363, 0.6085], ["Si", 0.5019, 0.9998, 0.6085], ["Si", 0.6681, 0.3409, 0.6074], ["Si", 0.8351, 0.6751, 0.6071], ["Si", 0.8362, 0.172, 0.6053], ["C", 0.1726, 0.6701, 0.5928], ["C", 0.336, 0.0025, 0.5944], ["C", 0.1654, 0.168, 0.5946], ["C", 0.3304, 0.4974, 0.5958], ["C", 0.5038, 0.8337, 0.5949], ["C", 0.4997, 0.3353, 0.5941], ["C", 0.6661, 0.6679, 0.5935], ["C", 0.8351, 0.0042, 0.593], ["C", 0.6674, 0.1703, 0.5944], ["C", 0.8358, 0.5072, 0.5941], ["C", 0.0026, 0.8357, 0.5927], ["C", 0.9994, 0.3408, 0.5932], ["Si", 0.168, 0.6671, 0.5515], ["Si", 0.334, 0.0007, 0.5523], ["Si", 0.1667, 0.1669, 0.5522], ["Si", 0.3328, 0.4994, 0.5526], ["Si", 0.5006, 0.8331, 0.5525], ["Si", 0.4997, 0.3337, 0.5523], ["Si", 0.6661, 0.6665, 0.5519], ["Si", 0.8332, 0.0003, 0.5515], ["Si", 0.6662, 0.167, 0.552], ["Si", 0.8336, 0.5015, 0.5519], ["Si", 0.0003, 0.8335, 0.5514], ["Si", 0.0002, 0.3351, 0.5514], ["C", 0.1667, 0.5, 0.538], ["C", 0.3333, 0.8333, 0.538], ["C", 0.1667, 1.0, 0.538], ["C", 0.3333, 0.3333, 0.538], ["C", 0.5, 0.6667, 0.538], ["C", 0.5, 0.1667, 0.538], ["C", 0.6667, 0.5, 0.538], ["C", 0.8333, 0.8333, 0.538], ["C", 0.6667, 1.0, 0.538], ["C", 0.8333, 0.3333, 0.538], ["C", 0.0, 0.6667, 0.538], ["C", 0.0, 0.1667, 0.538], ["Si", 0.1667, 0.5, 0.496], ["Si", 0.3333, 0.8333, 0.496], ["Si", 0.1667, 1.0, 0.496], ["Si", 0.3333, 0.3333, 0.496], ["Si", 0.5, 0.6667, 0.496], ["Si", 0.5, 0.1667, 0.496], ["Si", 0.6667, 0.5, 0.496], ["Si", 0.8333, 0.8333, 0.496], ["Si", 0.6667, 1.0, 0.496], ["Si", 0.8333, 0.3333, 0.496], ["Si", 0.0, 0.6667, 0.496], ["Si", 0.0, 0.1667, 0.496], ["C", 0.1667, 0.6667, 0.482], ["C", 0.3333, 0.0, 0.482], ["C", 0.1667, 0.1667, 0.482], ["C", 0.3333, 0.5, 0.482], ["C", 0.5, 0.8333, 0.482], ["C", 0.5, 0.3333, 0.482], ["C", 0.6667, 0.6667, 0.482], ["C", 0.8333, 0.0, 0.482], ["C", 0.6667, 0.1667, 0.482], ["C", 0.8333, 0.5, 0.482], ["C", 0.0, 0.8333, 0.482], ["C", 0.0, 0.3333, 0.482], ["Si", 0.1667, 0.6667, 0.4402], ["Si", 0.3333, 0.0, 0.4402], ["Si", 0.1667, 0.1667, 0.4402], ["Si", 0.3333, 0.5, 0.4402], ["Si", 0.5, 0.8333, 0.4402], ["Si", 0.5, 0.3333, 0.4402], ["Si", 0.6667, 0.6667, 0.4402], ["Si", 0.8333, 0.0, 0.4402], ["Si", 0.6667, 0.1667, 0.4402], ["Si", 0.8333, 0.5, 0.4402], ["Si", 0.0, 0.8333, 0.4402], ["Si", 0.0, 0.3333, 0.4402], ["C", 1.0, 0.5, 0.4263], ["C", 0.1667, 0.8333, 0.4263], ["C", 0.0, 0.0, 0.4263], ["C", 0.1667, 0.3333, 0.4263], ["C", 0.3333, 0.6667, 0.4263], ["C", 0.3333, 0.1667, 0.4263], ["C", 0.5, 0.5, 0.4263], ["C", 0.6667, 0.8333, 0.4263], ["C", 0.5, 1.0, 0.4263], ["C", 0.6667, 0.3333, 0.4263], ["C", 0.8333, 0.6667, 0.4263], ["C", 0.8333, 0.1667, 0.4263], ["Si", 1.0, 0.5, 0.3844], ["Si", 0.1667, 0.8333, 0.3844], ["Si", 0.0, 0.0, 0.3844], ["Si", 0.1667, 0.3333, 0.3844], ["Si", 0.3333, 0.6667, 0.3844], ["Si", 0.3333, 0.1667, 0.3844], ["Si", 0.5, 0.5, 0.3844], ["Si", 0.6667, 0.8333, 0.3844], ["Si", 0.5, 1.0, 0.3844], ["Si", 0.6667, 0.3333, 0.3844], ["Si", 0.8333, 0.6667, 0.3844], ["Si", 0.8333, 0.1667, 0.3844], ["C", 0.1667, 0.6667, 0.3704], ["C", 0.3333, 0.0, 0.3704], ["C", 0.1667, 0.1667, 0.3704], ["C", 0.3333, 0.5, 0.3704], ["C", 0.5, 0.8333, 0.3704], ["C", 0.5, 0.3333, 0.3704], ["C", 0.6667, 0.6667, 0.3704], ["C", 0.8333, 0.0, 0.3704], ["C", 0.6667, 0.1667, 0.3704], ["C", 0.8333, 0.5, 0.3704], ["C", 0.0, 0.8333, 0.3704], ["C", 0.0, 0.3333, 0.3704], ["H", 0.1667, 0.6667, 0.3466], ["H", 0.3333, 0.0, 0.3466], ["H", 0.1667, 0.1667, 0.3466], ["H", 0.3333, 0.5, 0.3466], ["H", 0.5, 0.8333, 0.3466], ["H", 0.5, 0.3333, 0.3466], ["H", 0.6667, 0.6667, 0.3466], ["H", 0.8333, 0.0, 0.3466], ["H", 0.6667, 0.1667, 0.3466], ["H", 0.8333, 0.5, 0.3466], ["H", 0.0, 0.8333, 0.3466], ["H", 0.0, 0.3333, 0.3466], ["Si", 0.9972, 0.4992, 0.0008], ["Si", 0.1644, 0.8323, 0.9987], ["Si", 0.0054, 0.0044, 0.9992], ["Si", 0.1699, 0.3384, 0.0018], ["Si", 0.333, 0.6677, 1.0], ["Si", 0.3345, 0.1691, 0.9988], ["Si", 0.5025, 0.5001, 0.9994], ["Si", 0.6692, 0.8352, 0.0022], ["Si", 0.4997, 0.0038, 0.9984], ["Si", 0.6726, 0.3357, 0.9982], ["Si", 0.8311, 0.6729, 0.0015], ["Si", 0.8353, 0.1741, 0.0012], ["C", 0.1652, 0.6663, 0.0133], ["C", 0.3321, 0.0001, 0.0128], ["C", 0.1693, 0.1692, 0.0144], ["C", 0.3379, 0.5044, 0.0142], ["C", 0.5011, 0.8367, 0.0131], ["C", 0.5042, 0.3334, 0.0128], ["C", 0.6651, 0.6681, 0.0153], ["C", 0.8366, 0.005, 0.0132], ["C", 0.6667, 0.169, 0.0136], ["C", 0.8326, 0.5043, 0.0136], ["C", 0.0005, 0.8362, 0.0138], ["C", 0.0011, 0.3368, 0.0153], ["Si", 0.1663, 0.6666, 0.0556], ["Si", 0.333, 0.0001, 0.0551], ["Si", 0.1673, 0.1667, 0.0558], ["Si", 0.3345, 0.501, 0.0559], ["Si", 0.4999, 0.834, 0.0556], ["Si", 0.5009, 0.333, 0.0552], ["Si", 0.6659, 0.6663, 0.0565], ["Si", 0.8345, 0.0014, 0.0558], ["Si", 0.6661, 0.1672, 0.0557], ["Si", 0.8326, 0.5005, 0.0558], ["Si", 0.0005, 0.8342, 0.0558], ["Si", 0.0002, 0.334, 0.0565], ["C", 0.1667, 0.5, 0.0697], ["C", 0.3333, 0.8333, 0.0697], ["C", 0.1667, 1.0, 0.0697], ["C", 0.3333, 0.3333, 0.0697], ["C", 0.5, 0.6667, 0.0697], ["C", 0.5, 0.1667, 0.0697], ["C", 0.6667, 0.5, 0.0697], ["C", 0.8333, 0.8333, 0.0697], ["C", 0.6667, 1.0, 0.0697], ["C", 0.8333, 0.3333, 0.0697], ["C", 0.0, 0.6667, 0.0697], ["C", 0.0, 0.1667, 0.0697], ["Si", 0.1667, 0.5, 0.1117], ["Si", 0.3333, 0.8333, 0.1117], ["Si", 0.1667, 1.0, 0.1117], ["Si", 0.3333, 0.3333, 0.1117], ["Si", 0.5, 0.6667, 0.1117], ["Si", 0.5, 0.1667, 0.1117], ["Si", 0.6667, 0.5, 0.1117], ["Si", 0.8333, 0.8333, 0.1117], ["Si", 0.6667, 1.0, 0.1117], ["Si", 0.8333, 0.3333, 0.1117], ["Si", 0.0, 0.6667, 0.1117], ["Si", 0.0, 0.1667, 0.1117], ["C", 0.1667, 0.6667, 0.1257], ["C", 0.3333, 0.0, 0.1257], ["C", 0.1667, 0.1667, 0.1257], ["C", 0.3333, 0.5, 0.1257], ["C", 0.5, 0.8333, 0.1257], ["C", 0.5, 0.3333, 0.1257], ["C", 0.6667, 0.6667, 0.1257], ["C", 0.8333, 0.0, 0.1257], ["C", 0.6667, 0.1667, 0.1257], ["C", 0.8333, 0.5, 0.1257], ["C", 0.0, 0.8333, 0.1257], ["C", 0.0, 0.3333, 0.1257], ["Si", 0.1667, 0.6667, 0.1675], ["Si", 0.3333, 0.0, 0.1675], ["Si", 0.1667, 0.1667, 0.1675], ["Si", 0.3333, 0.5, 0.1675], ["Si", 0.5, 0.8333, 0.1675], ["Si", 0.5, 0.3333, 0.1675], ["Si", 0.6667, 0.6667, 0.1675], ["Si", 0.8333, 0.0, 0.1675], ["Si", 0.6667, 0.1667, 0.1675], ["Si", 0.8333, 0.5, 0.1675], ["Si", 0.0, 0.8333, 0.1675], ["Si", 0.0, 0.3333, 0.1675], ["C", 1.0, 0.5, 0.1813], ["C", 0.1667, 0.8333, 0.1813], ["C", 0.0, 0.0, 0.1813], ["C", 0.1667, 0.3333, 0.1813], ["C", 0.3333, 0.6667, 0.1813], ["C", 0.3333, 0.1667, 0.1813], ["C", 0.5, 0.5, 0.1813], ["C", 0.6667, 0.8333, 0.1813], ["C", 0.5, 1.0, 0.1813], ["C", 0.6667, 0.3333, 0.1813], ["C", 0.8333, 0.6667, 0.1813], ["C", 0.8333, 0.1667, 0.1813], ["Si", 1.0, 0.5, 0.2233], ["Si", 0.1667, 0.8333, 0.2233], ["Si", 0.0, 0.0, 0.2233], ["Si", 0.1667, 0.3333, 0.2233], ["Si", 0.3333, 0.6667, 0.2233], ["Si", 0.3333, 0.1667, 0.2233], ["Si", 0.5, 0.5, 0.2233], ["Si", 0.6667, 0.8333, 0.2233], ["Si", 0.5, 1.0, 0.2233], ["Si", 0.6667, 0.3333, 0.2233], ["Si", 0.8333, 0.6667, 0.2233], ["Si", 0.8333, 0.1667, 0.2233], ["C", 0.1667, 0.6667, 0.2373], ["C", 0.3333, 0.0, 0.2373], ["C", 0.1667, 0.1667, 0.2373], ["C", 0.3333, 0.5, 0.2373], ["C", 0.5, 0.8333, 0.2373], ["C", 0.5, 0.3333, 0.2373], ["C", 0.6667, 0.6667, 0.2373], ["C", 0.8333, 0.0, 0.2373], ["C", 0.6667, 0.1667, 0.2373], ["C", 0.8333, 0.5, 0.2373], ["C", 0.0, 0.8333, 0.2373], ["C", 0.0, 0.3333, 0.2373], ["H", 0.1667, 0.6667, 0.261], ["H", 0.3333, 0.0, 0.261], ["H", 0.1667, 0.1667, 0.261], ["H", 0.3333, 0.5, 0.261], ["H", 0.5, 0.8333, 0.261], ["H", 0.5, 0.3333, 0.261], ["H", 0.6667, 0.6667, 0.261], ["H", 0.8333, 0.0, 0.261], ["H", 0.6667, 0.1667, 0.261], ["H", 0.8333, 0.5, 0.261], ["H", 0.0, 0.8333, 0.261], ["H", 0.0, 0.3333, 0.261], ["O", 0.8971, 0.8579, 0.7359], ["Mg", 0.7705, 0.1014, 0.7135], ["Mg", 0.044, 0.6556, 0.9338], ["B", 0.7531, 0.3846, 0.815], ["Mg", 0.0049, 0.5518, 0.8322], ["O", 0.9599, 0.2243, 0.6887], ["O", 0.208, 0.5768, 0.8324], ["O", 0.3189, 0.0929, 0.9057], ["Mg", 0.3284, 0.7676, 0.8152], ["O", 0.3778, 0.7018, 0.7089], ["O", 0.5863, 0.0158, 0.9061], ["O", 0.0855, 0.7339, 0.7458], ["B", 0.9565, 0.9438, 0.8578], ["O", 0.0114, 0.0096, 0.9628], ["Mg", 0.6444, 0.7932, 0.7856], ["O", 0.3322, 0.172, 0.9625], ["O", 0.9752, 0.9736, 0.6426], ["Mg", 0.9351, 0.7609, 0.7701], ["Mg", 0.4343, 0.39, 0.7249], ["O", 0.7052, 0.7141, 0.9223], ["O", 0.3943, 0.9784, 0.7026], ["O", 0.7669, 0.9995, 0.7845], ["O", 0.8698, 0.6072, 0.9047], ["O", 0.3354, 0.6796, 0.9639], ["Mg", 0.2382, 0.2213, 0.8815], ["Mg", 0.4142, 0.4377, 0.838], ["O", 0.276, 0.3492, 0.6972], ["B", 0.8909, 0.1111, 0.774], ["O", 0.9684, 0.4782, 0.9644], ["O", 0.7111, 0.8422, 0.6441], ["O", 0.7594, 0.5479, 0.7516], ["B", 0.4914, 0.1235, 0.7066], ["O", 0.705, 0.3372, 0.9607], ["O", 0.8759, 0.9702, 0.8392], ["O", 0.3393, 0.6659, 0.6456], ["Mg", 0.8176, 0.1162, 0.8248], ["O", 0.9111, 0.166, 0.7459], ["O", 0.1058, 0.9875, 0.7039], ["Mg", 0.104, 0.3003, 0.7229], ["B", 0.8463, 0.8488, 0.6539], ["O", 0.0012, 0.7346, 0.8328], ["B", 0.1291, 0.6775, 0.769], ["O", 0.8542, 0.8494, 0.6861], ["O", 0.4413, 0.3028, 0.862], ["B", 0.6369, 0.0063, 0.879], ["O", 0.2342, 0.3947, 0.8588], ["Mg", 0.4141, 0.8404, 0.6741], ["O", 0.6769, 0.3528, 0.6435], ["Mg", 0.5046, 0.1342, 0.9262], ["O", 0.3282, 0.1665, 0.6448], ["B", 0.6652, 0.5167, 0.7788], ["Mg", 0.1759, 0.9935, 0.9385], ["O", 0.1722, 0.3432, 0.9663], ["Mg", 0.33, 0.4912, 0.6656], ["O", 0.5259, 0.7958, 0.8194], ["B", 0.3676, 0.3832, 0.7778], ["O", 0.6664, 0.404, 0.7957], ["O", 0.4399, 0.2166, 0.7117], ["Mg", 0.5474, 0.6475, 0.8952], ["B", 0.8516, 0.3388, 0.9505], ["O", 0.8093, 0.6842, 0.9648], ["O", 0.8223, 0.3081, 0.8082], ["Mg", 0.5505, 0.8805, 0.9389], ["O", 0.8768, 0.336, 0.9203], ["B", 0.1168, 0.8539, 0.8204], ["Mg", 0.9782, 0.3769, 0.7762], ["Mg", 0.704, 0.7613, 0.7172], ["O", 0.4301, 0.6985, 0.9175], ["B", 0.7319, 0.5314, 0.7216], ["O", 0.1759, 0.5876, 0.9211], ["O", 0.0199, 0.5455, 0.6438], ["Mg", 0.6682, 0.1847, 0.6604], ["B", 0.5073, 0.7844, 0.7226], ["O", 0.2535, 0.8924, 0.8322], ["B", 0.308, 0.6478, 0.9335], ["O", 0.7858, 0.4584, 0.8422], ["O", 0.0851, 0.4628, 0.7386], ["O", 0.5174, 0.0003, 0.6445], ["O", 0.0813, 0.831, 0.9049], ["O", 0.1496, 0.8227, 0.9628], ["Mg", 0.2977, 0.5858, 0.7466], ["B", 0.7324, 0.7441, 0.9504], ["O", 0.8138, 0.5109, 0.7018], ["O", 0.0916, 0.9259, 0.7977], ["Mg", 0.6848, 0.5155, 0.6665], ["Mg", 0.788, 0.3316, 0.8792], ["O", 0.0209, 0.5808, 0.7874], ["B", 0.942, 0.7468, 0.8948], ["O", 0.3184, 0.3124, 0.8038], ["O", 0.0204, 0.4165, 0.8635], ["O", 0.5142, 0.4638, 0.769], ["O", 0.8865, 0.8081, 0.8741], ["O", 0.8342, 0.7, 0.6438], ["O", 0.2724, 0.7213, 0.7735], ["Mg", 0.0095, 0.178, 0.9462], ["B", 0.0992, 0.6813, 0.6575], ["Mg", 0.2281, 0.9521, 0.8739], ["O", 0.505, 0.0078, 0.9623], ["O", 0.9978, 0.1984, 0.7948], ["O", 0.1187, 0.3178, 0.6449], ["O", 0.614, 0.3206, 0.9005], ["B", 0.9814, 0.2439, 0.6595], ["O", 0.2821, 0.3878, 0.7555], ["B", 0.5721, 0.7729, 0.8457], ["O", 0.1224, 0.6942, 0.6869], ["Mg", 0.6783, 0.4999, 0.9306], ["Mg", 0.7873, 0.6593, 0.8376], ["O", 0.8521, 0.1905, 0.6426], ["Mg", 0.0768, 0.3946, 0.904], ["Mg", 0.1206, 0.12, 0.8117], ["O", 0.6018, 0.8606, 0.8703], ["O", 0.162, 0.8115, 0.6422], ["O", 0.6388, 0.172, 0.7027], ["O", 0.1408, 0.2541, 0.9136], ["Mg", 0.1948, 0.8681, 0.7129], ["O", 0.5757, 0.6433, 0.8508], ["O", 0.7195, 0.1231, 0.8618], ["Mg", 0.2662, 0.1648, 0.6838], ["O", 0.4787, 0.4366, 0.9062], ["O", 0.5333, 0.7291, 0.7484], ["O", 0.5097, 0.4936, 0.9637], ["B", 0.1578, 0.461, 0.8511], ["O", 0.7318, 0.6631, 0.7939], ["Mg", 0.3306, 0.3462, 0.9414], ["B", 0.5103, 0.3468, 0.8883], ["O", 0.6236, 0.8945, 0.7083], ["Mg", 0.0016, 0.556, 0.7165], ["O", 0.6217, 0.5511, 0.709], ["O", 0.5051, 0.5049, 0.6455], ["O", 0.1069, 0.0386, 0.8583], ["O", 0.8485, 0.2042, 0.9646], ["B", 0.9617, 0.9053, 0.7084], ["O", 0.6814, 0.8283, 0.9649]]}, "structure_after_r2scan": {"lattice_angstrom": [[9.228, 5.328, 0.0], [-9.228, 5.328, 0.0], [0.0, 0.0, 45.096]], "sites_fractional": [["Si", 0.0026, 0.5086, 0.6071], ["Si", 0.1668, 0.8304, 0.6068], ["Si", 0.9981, 0.9964, 0.607], ["Si", 0.1561, 0.3277, 0.6075], ["Si", 0.3346, 0.6652, 0.609], ["Si", 0.3325, 0.1652, 0.6095], ["Si", 0.4991, 0.4984, 0.6095], ["Si", 0.6721, 0.8341, 0.6083], ["Si", 0.5, 0.9969, 0.6087], ["Si", 0.666, 0.3375, 0.6073], ["Si", 0.8329, 0.6716, 0.6071], ["Si", 0.8346, 0.1694, 0.605], ["C", 0.1708, 0.6674, 0.5929], ["C", 0.3337, 0.9987, 0.5947], ["C", 0.1641, 0.1653, 0.5947], ["C", 0.3291, 0.4951, 0.5957], ["C", 0.5023, 0.8315, 0.595], ["C", 0.4982, 0.3331, 0.5941], ["C", 0.6643, 0.6654, 0.5936], ["C", 0.8342, 0.0021, 0.593], ["C", 0.6656, 0.1676, 0.5943], ["C", 0.8339, 0.5042, 0.5941], ["C", 0.0013, 0.8331, 0.5931], ["C", 0.9984, 0.3382, 0.5931], ["Si", 0.1678, 0.6668, 0.5516], ["Si", 0.3335, 0.9997, 0.5524], ["Si", 0.1663, 0.1663, 0.5523], ["Si", 0.3325, 0.4987, 0.5527], ["Si", 0.5004, 0.8327, 0.5525], ["Si", 0.4994, 0.3334, 0.5524], ["Si", 0.6657, 0.6659, 0.552], ["Si", 0.8332, 1.0, 0.5515], ["Si", 0.6658, 0.1665, 0.552], ["Si", 0.8334, 0.5012, 0.5519], ["Si", 0.0003, 0.8331, 0.5516], ["Si", 0.0002, 0.3348, 0.5514], ["C", 0.1667, 0.5, 0.538], ["C", 0.3333, 0.8333, 0.538], ["C", 0.1667, 1.0, 0.538], ["C", 0.3333, 0.3333, 0.538], ["C", 0.5, 0.6667, 0.538], ["C", 0.5, 0.1667, 0.538], ["C", 0.6667, 0.5, 0.538], ["C", 0.8333, 0.8333, 0.538], ["C", 0.6667, 1.0, 0.538], ["C", 0.8333, 0.3333, 0.538], ["C", 0.0, 0.6667, 0.538], ["C", 0.0, 0.1667, 0.538], ["Si", 0.1667, 0.5, 0.496], ["Si", 0.3333, 0.8333, 0.496], ["Si", 0.1667, 1.0, 0.496], ["Si", 0.3333, 0.3333, 0.496], ["Si", 0.5, 0.6667, 0.496], ["Si", 0.5, 0.1667, 0.496], ["Si", 0.6667, 0.5, 0.496], ["Si", 0.8333, 0.8333, 0.496], ["Si", 0.6667, 1.0, 0.496], ["Si", 0.8333, 0.3333, 0.496], ["Si", 0.0, 0.6667, 0.496], ["Si", 0.0, 0.1667, 0.496], ["C", 0.1667, 0.6667, 0.482], ["C", 0.3333, 0.0, 0.482], ["C", 0.1667, 0.1667, 0.482], ["C", 0.3333, 0.5, 0.482], ["C", 0.5, 0.8333, 0.482], ["C", 0.5, 0.3333, 0.482], ["C", 0.6667, 0.6667, 0.482], ["C", 0.8333, 0.0, 0.482], ["C", 0.6667, 0.1667, 0.482], ["C", 0.8333, 0.5, 0.482], ["C", 0.0, 0.8333, 0.482], ["C", 0.0, 0.3333, 0.482], ["Si", 0.1667, 0.6667, 0.4402], ["Si", 0.3333, 0.0, 0.4402], ["Si", 0.1667, 0.1667, 0.4402], ["Si", 0.3333, 0.5, 0.4402], ["Si", 0.5, 0.8333, 0.4402], ["Si", 0.5, 0.3333, 0.4402], ["Si", 0.6667, 0.6667, 0.4402], ["Si", 0.8333, 0.0, 0.4402], ["Si", 0.6667, 0.1667, 0.4402], ["Si", 0.8333, 0.5, 0.4402], ["Si", 0.0, 0.8333, 0.4402], ["Si", 0.0, 0.3333, 0.4402], ["C", 1.0, 0.5, 0.4263], ["C", 0.1667, 0.8333, 0.4263], ["C", 0.0, 0.0, 0.4263], ["C", 0.1667, 0.3333, 0.4263], ["C", 0.3333, 0.6667, 0.4263], ["C", 0.3333, 0.1667, 0.4263], ["C", 0.5, 0.5, 0.4263], ["C", 0.6667, 0.8333, 0.4263], ["C", 0.5, 1.0, 0.4263], ["C", 0.6667, 0.3333, 0.4263], ["C", 0.8333, 0.6667, 0.4263], ["C", 0.8333, 0.1667, 0.4263], ["Si", 1.0, 0.5, 0.3844], ["Si", 0.1667, 0.8333, 0.3844], ["Si", 0.0, 0.0, 0.3844], ["Si", 0.1667, 0.3333, 0.3844], ["Si", 0.3333, 0.6667, 0.3844], ["Si", 0.3333, 0.1667, 0.3844], ["Si", 0.5, 0.5, 0.3844], ["Si", 0.6667, 0.8333, 0.3844], ["Si", 0.5, 1.0, 0.3844], ["Si", 0.6667, 0.3333, 0.3844], ["Si", 0.8333, 0.6667, 0.3844], ["Si", 0.8333, 0.1667, 0.3844], ["C", 0.1667, 0.6667, 0.3704], ["C", 0.3333, 0.0, 0.3704], ["C", 0.1667, 0.1667, 0.3704], ["C", 0.3333, 0.5, 0.3704], ["C", 0.5, 0.8333, 0.3704], ["C", 0.5, 0.3333, 0.3704], ["C", 0.6667, 0.6667, 0.3704], ["C", 0.8333, 0.0, 0.3704], ["C", 0.6667, 0.1667, 0.3704], ["C", 0.8333, 0.5, 0.3704], ["C", 0.0, 0.8333, 0.3704], ["C", 0.0, 0.3333, 0.3704], ["H", 0.1667, 0.6667, 0.3466], ["H", 0.3333, 0.0, 0.3466], ["H", 0.1667, 0.1667, 0.3466], ["H", 0.3333, 0.5, 0.3466], ["H", 0.5, 0.8333, 0.3466], ["H", 0.5, 0.3333, 0.3466], ["H", 0.6667, 0.6667, 0.3466], ["H", 0.8333, 0.0, 0.3466], ["H", 0.6667, 0.1667, 0.3466], ["H", 0.8333, 0.5, 0.3466], ["H", 0.0, 0.8333, 0.3466], ["H", 0.0, 0.3333, 0.3466], ["Si", 0.9958, 0.4955, 0.0007], ["Si", 0.1632, 0.8289, 0.9987], ["Si", 0.0037, 0.0009, 0.9993], ["Si", 0.1689, 0.3357, 0.0014], ["Si", 0.3319, 0.6652, 0.9997], ["Si", 0.3329, 0.1655, 0.9986], ["Si", 0.5016, 0.4966, 0.9992], ["Si", 0.6684, 0.8313, 0.0021], ["Si", 0.4994, 0.9997, 0.9982], ["Si", 0.6715, 0.3322, 0.9985], ["Si", 0.8303, 0.6693, 0.0014], ["Si", 0.834, 0.1701, 0.0016], ["C", 0.1645, 0.6633, 0.0131], ["C", 0.3317, 0.9973, 0.0125], ["C", 0.168, 0.1669, 0.0142], ["C", 0.3368, 0.502, 0.0138], ["C", 0.5002, 0.8331, 0.013], ["C", 0.5028, 0.3303, 0.0127], ["C", 0.6644, 0.6647, 0.0152], ["C", 0.8351, 0.0015, 0.0132], ["C", 0.6655, 0.1656, 0.0137], ["C", 0.832, 0.5017, 0.0136], ["C", 0.9996, 0.8333, 0.0138], ["C", 0.0005, 0.3338, 0.0153], ["Si", 0.166, 0.6658, 0.0555], ["Si", 0.333, 0.9996, 0.0549], ["Si", 0.167, 0.1663, 0.0557], ["Si", 0.3343, 0.5006, 0.0557], ["Si", 0.4998, 0.8333, 0.0555], ["Si", 0.5007, 0.3323, 0.0551], ["Si", 0.6656, 0.6657, 0.0564], ["Si", 0.8342, 0.0007, 0.0558], ["Si", 0.6657, 0.1665, 0.0556], ["Si", 0.8326, 0.5002, 0.0558], ["Si", 0.0003, 0.8337, 0.0557], ["Si", 0.0003, 0.3336, 0.0564], ["C", 0.1667, 0.5, 0.0697], ["C", 0.3333, 0.8333, 0.0697], ["C", 0.1667, 1.0, 0.0697], ["C", 0.3333, 0.3333, 0.0697], ["C", 0.5, 0.6667, 0.0697], ["C", 0.5, 0.1667, 0.0697], ["C", 0.6667, 0.5, 0.0697], ["C", 0.8333, 0.8333, 0.0697], ["C", 0.6667, 1.0, 0.0697], ["C", 0.8333, 0.3333, 0.0697], ["C", 0.0, 0.6667, 0.0697], ["C", 0.0, 0.1667, 0.0697], ["Si", 0.1667, 0.5, 0.1117], ["Si", 0.3333, 0.8333, 0.1117], ["Si", 0.1667, 1.0, 0.1117], ["Si", 0.3333, 0.3333, 0.1117], ["Si", 0.5, 0.6667, 0.1117], ["Si", 0.5, 0.1667, 0.1117], ["Si", 0.6667, 0.5, 0.1117], ["Si", 0.8333, 0.8333, 0.1117], ["Si", 0.6667, 1.0, 0.1117], ["Si", 0.8333, 0.3333, 0.1117], ["Si", 0.0, 0.6667, 0.1117], ["Si", 0.0, 0.1667, 0.1117], ["C", 0.1667, 0.6667, 0.1257], ["C", 0.3333, 0.0, 0.1257], ["C", 0.1667, 0.1667, 0.1257], ["C", 0.3333, 0.5, 0.1257], ["C", 0.5, 0.8333, 0.1257], ["C", 0.5, 0.3333, 0.1257], ["C", 0.6667, 0.6667, 0.1257], ["C", 0.8333, 0.0, 0.1257], ["C", 0.6667, 0.1667, 0.1257], ["C", 0.8333, 0.5, 0.1257], ["C", 0.0, 0.8333, 0.1257], ["C", 0.0, 0.3333, 0.1257], ["Si", 0.1667, 0.6667, 0.1675], ["Si", 0.3333, 0.0, 0.1675], ["Si", 0.1667, 0.1667, 0.1675], ["Si", 0.3333, 0.5, 0.1675], ["Si", 0.5, 0.8333, 0.1675], ["Si", 0.5, 0.3333, 0.1675], ["Si", 0.6667, 0.6667, 0.1675], ["Si", 0.8333, 0.0, 0.1675], ["Si", 0.6667, 0.1667, 0.1675], ["Si", 0.8333, 0.5, 0.1675], ["Si", 0.0, 0.8333, 0.1675], ["Si", 0.0, 0.3333, 0.1675], ["C", 1.0, 0.5, 0.1813], ["C", 0.1667, 0.8333, 0.1813], ["C", 0.0, 0.0, 0.1813], ["C", 0.1667, 0.3333, 0.1813], ["C", 0.3333, 0.6667, 0.1813], ["C", 0.3333, 0.1667, 0.1813], ["C", 0.5, 0.5, 0.1813], ["C", 0.6667, 0.8333, 0.1813], ["C", 0.5, 1.0, 0.1813], ["C", 0.6667, 0.3333, 0.1813], ["C", 0.8333, 0.6667, 0.1813], ["C", 0.8333, 0.1667, 0.1813], ["Si", 1.0, 0.5, 0.2233], ["Si", 0.1667, 0.8333, 0.2233], ["Si", 0.0, 0.0, 0.2233], ["Si", 0.1667, 0.3333, 0.2233], ["Si", 0.3333, 0.6667, 0.2233], ["Si", 0.3333, 0.1667, 0.2233], ["Si", 0.5, 0.5, 0.2233], ["Si", 0.6667, 0.8333, 0.2233], ["Si", 0.5, 1.0, 0.2233], ["Si", 0.6667, 0.3333, 0.2233], ["Si", 0.8333, 0.6667, 0.2233], ["Si", 0.8333, 0.1667, 0.2233], ["C", 0.1667, 0.6667, 0.2373], ["C", 0.3333, 0.0, 0.2373], ["C", 0.1667, 0.1667, 0.2373], ["C", 0.3333, 0.5, 0.2373], ["C", 0.5, 0.8333, 0.2373], ["C", 0.5, 0.3333, 0.2373], ["C", 0.6667, 0.6667, 0.2373], ["C", 0.8333, 0.0, 0.2373], ["C", 0.6667, 0.1667, 0.2373], ["C", 0.8333, 0.5, 0.2373], ["C", 0.0, 0.8333, 0.2373], ["C", 0.0, 0.3333, 0.2373], ["H", 0.1667, 0.6667, 0.261], ["H", 0.3333, 0.0, 0.261], ["H", 0.1667, 0.1667, 0.261], ["H", 0.3333, 0.5, 0.261], ["H", 0.5, 0.8333, 0.261], ["H", 0.5, 0.3333, 0.261], ["H", 0.6667, 0.6667, 0.261], ["H", 0.8333, 0.0, 0.261], ["H", 0.6667, 0.1667, 0.261], ["H", 0.8333, 0.5, 0.261], ["H", 0.0, 0.8333, 0.261], ["H", 0.0, 0.3333, 0.261], ["O", 0.891, 0.8215, 0.7353], ["Mg", 0.7622, 0.0655, 0.7099], ["Mg", 0.0349, 0.6484, 0.9347], ["B", 0.7394, 0.3545, 0.8171], ["Mg", 0.0063, 0.5294, 0.835], ["O", 0.9548, 0.2063, 0.6877], ["O", 0.2116, 0.562, 0.8363], ["O", 0.309, 0.071, 0.906], ["Mg", 0.3229, 0.7428, 0.8159], ["O", 0.3615, 0.657, 0.7065], ["O", 0.5644, 0.975, 0.905], ["O", 0.0729, 0.6986, 0.7485], ["B", 0.9473, 0.9204, 0.8567], ["O", 0.0085, 0.0049, 0.9628], ["Mg", 0.6292, 0.764, 0.7836], ["O", 0.3274, 0.1655, 0.9623], ["O", 0.9731, 0.9689, 0.6429], ["Mg", 0.9339, 0.7454, 0.7713], ["Mg", 0.4253, 0.3616, 0.7245], ["O", 0.7026, 0.7093, 0.9218], ["O", 0.3867, 0.9475, 0.7048], ["O", 0.7507, 0.9693, 0.7825], ["O", 0.8563, 0.5895, 0.9051], ["O", 0.336, 0.68, 0.9631], ["Mg", 0.2312, 0.2006, 0.8813], ["Mg", 0.418, 0.3994, 0.8355], ["O", 0.2696, 0.3276, 0.6968], ["B", 0.8763, 0.0773, 0.7715], ["O", 0.9663, 0.4715, 0.9643], ["O", 0.7092, 0.8398, 0.6441], ["O", 0.7357, 0.4829, 0.7526], ["B", 0.4835, 0.0943, 0.7072], ["O", 0.7048, 0.3327, 0.9611], ["O", 0.8752, 0.9548, 0.8372], ["O", 0.3372, 0.6603, 0.6454], ["Mg", 0.7954, 0.0823, 0.8228], ["O", 0.9015, 0.1161, 0.7424], ["O", 0.1012, 0.9655, 0.7048], ["Mg", 0.0934, 0.2688, 0.7224], ["B", 0.8428, 0.8437, 0.6539], ["O", 0.9822, 0.7017, 0.8293], ["B", 0.1187, 0.6385, 0.7708], ["O", 0.8488, 0.8428, 0.6865], ["O", 0.438, 0.2728, 0.8626], ["B", 0.619, 0.9662, 0.8784], ["O", 0.2372, 0.3641, 0.8551], ["Mg", 0.4235, 0.8305, 0.6737], ["O", 0.674, 0.3476, 0.6434], ["Mg", 0.4924, 0.1043, 0.9257], ["O", 0.3272, 0.1599, 0.6445], ["B", 0.6534, 0.4898, 0.7784], ["Mg", 0.1676, 0.9845, 0.9392], ["O", 0.1711, 0.3402, 0.9657], ["Mg", 0.3273, 0.4867, 0.6678], ["O", 0.5203, 0.7684, 0.8184], ["B", 0.3523, 0.3462, 0.7773], ["O", 0.6562, 0.4091, 0.8045], ["O", 0.4318, 0.1884, 0.711], ["Mg", 0.5455, 0.6261, 0.8943], ["B", 0.8484, 0.3298, 0.951], ["O", 0.8081, 0.6772, 0.9645], ["O", 0.7812, 0.2646, 0.8047], ["Mg", 0.5337, 0.8497, 0.94], ["O", 0.873, 0.3221, 0.9205], ["B", 0.1035, 0.8265, 0.8201], ["Mg", 0.9535, 0.3419, 0.7759], ["Mg", 0.6976, 0.7356, 0.7173], ["O", 0.416, 0.6581, 0.9175], ["B", 0.7193, 0.493, 0.7225], ["O", 0.167, 0.5811, 0.9212], ["O", 0.0162, 0.5376, 0.6437], ["Mg", 0.6661, 0.182, 0.6607], ["B", 0.4903, 0.7441, 0.7202], ["O", 0.2354, 0.8582, 0.8332], ["B", 0.2983, 0.6298, 0.9334], ["O", 0.7895, 0.4177, 0.8449], ["O", 0.068, 0.428, 0.7386], ["O", 0.5159, 0.9965, 0.6447], ["O", 0.0657, 0.8147, 0.9049], ["O", 0.1463, 0.8166, 0.9629], ["Mg", 0.2834, 0.5501, 0.7462], ["B", 0.73, 0.7357, 0.9502], ["O", 0.8041, 0.4819, 0.702], ["O", 0.0859, 0.9064, 0.798], ["Mg", 0.6802, 0.5069, 0.6664], ["Mg", 0.773, 0.2892, 0.8804], ["O", 0.0163, 0.5393, 0.7898], ["B", 0.9271, 0.7277, 0.8945], ["O", 0.3029, 0.2712, 0.8027], ["O", 0.0206, 0.3802, 0.8629], ["O", 0.5006, 0.4306, 0.7693], ["O", 0.8746, 0.7836, 0.8719], ["O", 0.8303, 0.6949, 0.6441], ["O", 0.2635, 0.6849, 0.7743], ["Mg", 0.0075, 0.1724, 0.9462], ["B", 0.094, 0.6715, 0.658], ["Mg", 0.2186, 0.9301, 0.8744], ["O", 0.5052, 0.9969, 0.962], ["O", 0.9781, 0.1722, 0.7925], ["O", 0.1159, 0.3124, 0.6449], ["O", 0.6063, 0.2883, 0.9014], ["B", 0.9784, 0.2354, 0.6588], ["O", 0.2686, 0.3533, 0.755], ["B", 0.5643, 0.739, 0.8443], ["O", 0.1098, 0.6773, 0.6877], ["Mg", 0.673, 0.4812, 0.9318], ["Mg", 0.7691, 0.6145, 0.8344], ["O", 0.8491, 0.1877, 0.6423], ["Mg", 0.0724, 0.3858, 0.9048], ["Mg", 0.1002, 0.0939, 0.8125], ["O", 0.5888, 0.8219, 0.8697], ["O", 0.1578, 0.8031, 0.6431], ["O", 0.6309, 0.1421, 0.7027], ["O", 0.1402, 0.2463, 0.9132], ["Mg", 0.1864, 0.8424, 0.7156], ["O", 0.5723, 0.6117, 0.8484], ["O", 0.7018, 0.0838, 0.8612], ["Mg", 0.2566, 0.1424, 0.683], ["O", 0.4826, 0.4166, 0.9059], ["O", 0.5199, 0.6962, 0.7464], ["O", 0.5095, 0.4881, 0.9634], ["B", 0.1611, 0.4337, 0.851], ["O", 0.7254, 0.6453, 0.7887], ["Mg", 0.3302, 0.3401, 0.9413], ["B", 0.5067, 0.319, 0.8889], ["O", 0.6035, 0.8564, 0.7055], ["Mg", 0.9929, 0.5287, 0.716], ["O", 0.6161, 0.5259, 0.7104], ["O", 0.5019, 0.5007, 0.646], ["O", 0.0978, 0.0144, 0.8585], ["O", 0.8469, 0.1981, 0.9649], ["B", 0.9565, 0.8834, 0.7086], ["O", 0.6781, 0.8191, 0.9648]]}, "definitions": "The barrier for holes is the channel's valence edge less the insulator's, and that for electrons is the insulator's conduction edge less the channel's. By our own rule, the glass's valence edge passes over one filled level for every 20 anions, which in oxides usually puts it 0.2 to 0.7 eV under the highest, and with nitrogen can put it further. Its conduction edge passes over up to as many empty levels that are spread over fewer than ten atoms.", "run_times": ["r²SCAN and HSE06 on the channel's crystal (8 atoms): 8 s on 16 vCPUs (Intel Xeon).", "melt, quench and vibrations of the glass with PET-MAD, 6 runs (132 atoms): 3,853 to 4,611 s each on 4 vCPUs (AMD EPYC).", "r²SCAN relaxation of the glass in the DFT code, 6 runs (132 atoms): 146 to 517 s each on 16 vCPUs (AMD EPYC, Intel Xeon).", "levels of the glass in the DFT code, once with HSE06 and twice with dielectric-dependent PBE0, 6 runs (132 atoms): 343 to 592 s each on 16 vCPUs (Intel Xeon).", "melt and quench of the insulator on the channel with PET-MAD, 10 runs (301 atoms): 1,231 to 1,827 s each on 16 vCPUs (AMD EPYC).", "r²SCAN relaxation of the stack in the DFT code, 10 runs (397 atoms): 206 to 547 s each on 16 vCPUs (Intel Xeon)."]}